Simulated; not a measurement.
{"series": "Interstitial Ni at the dislocations of AlAs", "what_changes": "the dislocation", "about": "These values are gathered from the members' own records, and the series may have further members that aren't given here. A pair of members is compared in the methods that have both. The methods disagree on it if two put it in opposite orders, each by more than any stated margin, and it's otherwise too close to tell if one is within that margin. Signs are counted likewise. A percentage is null where the mean size is within the margin. Agreement between methods doesn't show that they're right.", "quantities": [{"quantity": "the binding energy at the best place found, with the Fermi level at mid-gap unless a note says otherwise, in eV (positive for attraction)", "methods_and_checks": ["Plane-wave PAW DFT, on periodic arrays of dislocations 1 to 4 nm apart. r²SCAN relaxed the structures, and the other methods are single points. This kind of calculation missed its small check against measurements. In Si, r²SCAN binds neutral O 44% and neutral B 90% more strongly than measured, and neutral Au 53% more weakly, though measurements average over sites. A weaker check of sites, mostly against images of nitride alloys, passed with 9 of 10: in eight cases in GaN, AlN and diamond (four from one experiment) r²SCAN puts the solute on the observed side of the core, as its size alone would, and in GaN it picks the dislocation that gathers more Al, but not the one that gathers more Mg. Binding energies in other hosts, and the charge levels, are unchecked."], "members": [{"member": "90° Shockley partial (Al core; double period)", "note": "Its charge is +1 at the core and 0 in the perfect crystal. Its record lists doubts.", "r²SCAN": 1.0, "HSE06": 1.18, "dielectric-dependent r²SCAN hybrid": 1.16}, {"member": "90° Shockley partial (As core; double period)", "note": "Its charge is −2 at the core and 0 in the perfect crystal. Its record lists doubts."}, {"member": "30° Shockley partial (Al core)", "note": "Its charge is +1 at the core and 0 in the perfect crystal. Its record lists doubts.", "r²SCAN": 0.55, "HSE06": 0.51, "dielectric-dependent r²SCAN hybrid": 0.59}, {"member": "30° Shockley partial (As core)", "note": "Its charge is −1 at the core and 0 in the perfect crystal. Its record lists doubts.", "r²SCAN": 0.79, "HSE06": 0.89, "dielectric-dependent r²SCAN hybrid": 0.93}, {"member": "perfect 60° dislocation (Al core)", "r²SCAN": 1.07, "HSE06": 0.9, "dielectric-dependent r²SCAN hybrid": 1.0}, {"member": "perfect 60° dislocation (As core)", "note": "Its charge is +1 at the core and 0 in the perfect crystal. Its record lists doubts.", "r²SCAN": 0.85, "HSE06": 1.07, "dielectric-dependent r²SCAN hybrid": 1.02}]}]}